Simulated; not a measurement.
{"formula": "RbK3Cd2Pb2", "space_group": "Pm", "property": "refractive index and optical absorption", "method": {"name": "r²SCAN by independent particles, moved to HSE06's gap, without excitons, local fields, phonons or spin–orbit coupling", "program": "dft", "known_error": "In our tests on 54 crystals with direct gaps over 1.2 eV, it missed the refractive index measured below the gap by 3% on average, while Abbe numbers were about a quarter too high, and absorption near the edge was often only half the measured."}, "notes": ["If p, d or f levels of Pb form a band edge, spin–orbit coupling mixes them, which can brighten a weak or forbidden transition, though not one that parity forbids, and can shrink the spread between polarisations.", "Coordinates of k are in the reciprocal axes of the conventional cell.", "The remaining notes are on the crystal's structure and ground state.", "The ground state's two gaps alone don't show whether spin–orbit coupling has inverted the bands.", "Without spin–orbit coupling, the gap in r²SCAN of a compound of Pb, Bi or Po can be far wider than the real one, as it is in PbTe and Bi₂Te₃."], "caution": "Some of these results are doubtful; see the notes after them.", "structure": {"cell": {"a": 6.995, "b": 6.573, "c": 7.16, "beta": 104.21}, "sites": [["Rb", "1a", 0, 0, 0], ["K", "1a", 0.3481, 0, 0.6565], ["K", "1b", 0.0643, 0.5, 0.3601], ["K", "1b", 0.7126, 0.5, 0.6995], ["Cd", "2c", 0.5348, 0.2501, 0.1783], ["Pb", "1a", 0.7941, 0, 0.4548], ["Pb", "1b", 0.2682, 0.5, 0.9085]], "relaxed_in": "r²SCAN", "starting_structure": "a calculated one from the Open Quantum Materials Database"}, "values": {"refractive_index_at_long_wavelengths": 3.7, "electronic_permittivity": 13.7, "refractive_index_at_589_nm": 3.05, "refractive_index_at_589_nm_by_polarisation": {"at 51° from c": 3.38, "along b": 3.52, "at 36° from a": 2.17}, "birefringence_at_long_wavelengths": 0.91, "birefringence_at_589_nm": 1.351, "abbe_number": null, "onset_of_direct_absorption_at_1_per_μm_eV": 0.54, "onset_above_band_gap_eV": 0.28, "onset_of_direct_absorption_at_10_per_μm_eV": 1.37, "direct_absorption_at_589_nm_per_μm": 79, "efficiency_of_an_ideal_solar_cell_0.5_μm_thick_by_direct_absorption_percent": 3.2}, "ground_state": {"method": "r²SCAN", "program": "dft", "energy_above_hull_meV_per_atom": 3, "magnetic_order": "none"}, "notes_on_the_results": {"notes": ["Every transition is moved up by 0.10 eV, which makes the least direct gap 0.52 eV, as in HSE06. The band gap in HSE06 is 0.26 eV, and without phonons nothing is absorbed between the two.", "The transition across r²SCAN's least direct gap, at the zone-boundary point k = (0.5, 0, −0.5), is weak: its Kane energy 2|p|²/m is 0.43 eV, as a mean over polarisations. The first transition at that point whose mean Kane energy is 1 eV or more lies 1.34 eV higher.", "Some polarisation reaches 1 per μm at 0.52 eV, and at 0.81 eV all of them do, a spread of 0.29 eV. The first polarisation lies at 36° from c and the last along b, 90° apart.", "Up to 8 eV, the mean ε₂, smoothed by 0.1 eV, has a peak of 27 at 1.9 eV.", "Light of 589 nm lies above the direct gap, so the index there is the real part of a complex one, which we haven't tested and which can change fast with the wavelength. The mean index doesn't rise from 656 nm to 486, where it is 4.25 and 1.93, so it has no Abbe number.", "Sunlight (AM1.5G) offers 69.0 mA/cm² above the band gap of 0.26 eV, of which a film 500 nm thick on a mirror, with no reflection at its front, absorbs 63.5 by direct transitions. With only the radiative loss of a perfect absorber with that gap, a film's efficiency would be 3.2%.", "Spin–orbit coupling, which is left out, widens the least direct gap by 0.12 eV, and may move the onsets by as much.", "Spin–orbit coupling may invert these bands, which would make this spectrum's edge false.", "The onsets share the error of HSE06's gap. In our tests on 27 semiconductors to which it gave under 1 eV, HSE06 missed the measured gap by 0.2 eV on average."]}, "run_times": {"this_property": ["HSE06 single point with band energies, 2 runs (8 atoms, 54 k-points): 34 s (bands at 5 k-points) and 59 s (bands at 9 k-points) on 16 vCPUs (Intel Xeon).", "r²SCAN single point with independent-particle optics (8 atoms, 96 k-points, 48-point k-mesh for the optics, 106 bands, k·p interpolation between the k-points): 1.7 min on 4 vCPUs (Intel Xeon).", "r²SCAN single point with independent-particle optics (8 atoms, 96 k-points, 1 k-point for the optics, 12 empty bands): 53 s on 4 vCPUs (Intel Xeon).", "Together these used 35 vCPU-minutes."]}}